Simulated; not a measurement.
{"step": "AlI3* → AlI2* + I*", "covered_by": "CH3*, 12 in the cell, or 8.6 a nm²", "face": "Al₃Ti(110)", "about": "Part of a network of reactions for the thermal atomic layer deposition of Al3Ti on itself. The slab was cut from the crystal at rev-vdW-DF2's lattice (a = 3.833, c = 8.610 Å), and is 8.1 Å thick, with its lowest 57% of atoms held and Al outermost. In rev-vdW-DF2 it had the lowest surface energy of 23 endings of 9 low-index faces that aren't polar, each in its smallest cell, at chemical potentials midway between those of the film's equilibria with its two neighbouring solids. In rev-vdW-DF2's tests of this slab with Cl, CO and an adatom, a finer k-mesh than the energies' moved an energy of adsorption by up to 0.03 eV (1.9%), a wider cell (where the site was the same) by 0.007 eV (0.5%), and more held layers by 0.07 eV (4.5%), where the percentages are of those energies' mean size.", "method": "Plane-wave PAW DFT in our DFT code. rev-vdW-DF2 made the structures and vibrations, from starts that learned potentials proposed, and r²SCAN+rVV10, optB88-vdW and RPBE are single points on those structures. optB88-vdW is close kin to rev-vdW-DF2, so their agreement shows little. RPBE has no dispersion, so it binds large fragments too weakly, to the slab and to each other. A star marks what is adsorbed. Energies are electronic, with no zero-point energy unless they say so. PET-MAD ran with D3 dispersion. The slab is Al66Ti18, with its lowest 48 atoms held, in a cell of 1.40 nm² by 25 Å, with a dipole correction. Its k-mesh is 2×2 shifted for structures and 3×3 shifted for energies, which are extrapolated from a Gaussian smearing of 0.2 eV. Each energy had a search for lower electronic states. rev-vdW-DF2's also tested for a magnet, and the other methods have spin only where it found one. In a bond or a structure the slab's atoms are marked (s) and the layer's (l), and z is from the slab's highest atom under the layer alone. Atoms count as bonded within 1.22 times the sum of their covalent radii plus 0.1 Å, and hollows of different stacking aren't told apart. Wavenumbers are with the slab held still, so by the reduced mass the stretch of a bond to one of its atoms is too low, by up to about half where that atom is much the lighter. The layer is held still too, so the stretch of a heavy atom's bond to one of its light atoms can be several times too low. The layer's copies are spectators, and whatever the equation names is added to them. Every structure has that same count, which stay whole on the slab but are arranged anew, and its energy is taken against the layer alone, as its own search arranged it, which needn't be the lowest way. What is added can squeeze the spectators into the rest of a small cell, which can cost more than on a wide face at this coverage. Only a metal atom that is added, bare or in a complex, may bond to spectators, and not if one of its ligands is their like. Any other bond to one counts as another species, and so as another step. Whether such a layer would form, or last at a process's temperature, isn't tested here. Each reactant and product is at its lowest found, in a cell of its own with the whole layer. But AlI3* was sought by landing the free molecule, so a lower form may lie behind a barrier. A path may pass through such a form, and the values still count from the given one.", "the_layer_alone_in_rev-vdW-DF2": {"copies_by_their_bonds": {"C to 1 Al": 12}}, "search": "The learned potential PET-MAD began 18 scans and 40 guesses with the bonds half made, tried tops in 112 further arrangements of the spectators, and refined the lowest. DFT tried 1 of its lowest paths, and a lower one may exist. Moves between sites, of the spectators too, are taken to be faster than the step.", "known_errors": ["Against 15 barriers of small molecules on Ru, Rh, Ir and NiAl, derived from measurements (three are those of functionals that match molecular beams, one of them RPBE), the mean absolute error was 0.41 eV (46% of the mean size) in rev-vdW-DF2, 0.50 (55%) in r²SCAN+rVV10, 0.35 (39%) in optB88-vdW and 0.16 (18%) in RPBE. On average rev-vdW-DF2 put the 7 from the gas 0.56 eV (77%) too low, the 5 splittings on the surface 0.29 eV (31%) too low and the 3 recombinations 0.28 eV (22%) too high. In rev-vdW-DF2, 29 differences between them of over 0.2 eV (0.87 on average) were 58% off, and 86% had the right sign. So rev-vdW-DF2 missed our pass mark (0.2 eV and 25%, with differences under 50% off and 85% right in sign). RPBE met it. Trends between faces are barely tested. No measured case had a halogen, a precursor or a large ligand, or was on Mo or a silicide.", "In all 26 whole reactions that were checked against tabulated enthalpies (of metal halides, carbonyls and RuO₄), all four methods put the way from the gaseous precursor to the film too far uphill, by a mean 1.6 to 1.9 eV a molecule (47% to 57% of the mean size). Their spread doesn't show this error, and how it's shared among the steps is unknown.", "That check is of clean faces. Among spectators only two values were checked, water's binding among O on Ru and CO's barrier to burning among O on Rh (with 0.44 of a layer, against the measured 0.5), and the mean absolute error was 0.18 eV (20% of the mean size) in rev-vdW-DF2, 0.33 (37%) in r²SCAN+rVV10, 0.18 (21%) in optB88-vdW and 0.27 (30%) in RPBE. These are too few for a pass.", "A lower arrangement may exist. A fragment that is no step's reactant has seldom had such a start.", "Of 161 random states and tops on covered faces, a search twice as long from another seed found one lower by over 0.1 eV for 29 (18%), by 1.12 eV at most, and only a higher one for 25. It found one for 1 of the 2 that had none.", "In 14 random cases with no spin in the narrower cells, VASP's r²SCAN+rVV10 gave the saddles' heights over their two ends within 0.008 eV of this program's on average (1.0% of their mean size), and 0.04 eV at worst."], "outcome": "On the lowest proposed path DFT couldn't converge this step's saddle, so the barrier is only an estimate, which may be too high or too low. The top is no stationary point: DFT relaxed it with its reacting coordinates held where PET-MAD's path was highest, and with springs on any other bond within the adsorbate that was about to part. ", "top_above_the_reactants_eV": {"clean": {"rev-vdW-DF2": 0.01, "r²SCAN+rVV10": 0.0, "optB88-vdW": 0.0, "RPBE": 0.0}}, "top_above_the_free_molecule_eV": {"clean": {"rev-vdW-DF2": -2.43, "r²SCAN+rVV10": -2.47, "optB88-vdW": -2.37, "RPBE": -1.35}}, "in_rev-vdW-DF2": {"apart": {"AlI3*": "it lies clear of the slab; Al to a spectator's C"}, "at_the_top": {"bonds_to_the_slab_Å": {"Al1–Al(s)": [2.83], "I2–Al(s)": [2.8]}, "own_bonds_Å": {"Al1–I3": 2.56, "Al1–I4": 2.59}, "bader_charge_e": -0.6, "bader_charges_e": {"Al1": 1.32, "I2": -0.61, "I3": -0.66, "I4": -0.66}, "work_function_eV": {"the_layer_alone": 4.63, "with_it": 5.06}, "wavenumbers_cm-1": "22i 31 35 50 56 59 77 88 91 110 283 322", "to_the_nearest_spectators_Å": ["Al1–H(l) 2.42", "Al1–H(l) 2.49", "Al1–C(l) 2.62"], "structure_Å": "Al1 0.00 0.00 2.56; I2 2.46 2.21 2.36; I3 1.47 -0.97 4.42; I4 -2.10 0.85 3.81; Al(s) -0.89 0.74 -0.02; Al(s) 1.76 0.97 -0.05; H(l) 2.00 -0.57 1.33; H(l) -0.13 2.35 1.76; C(l) -0.77 -2.34 1.66"}}, "notes": ["AlI3* is bound differently on the clean face (Al to 4 Al and 1 Ti; I to 1 Al (×3)), so the two faces' values are of unlike states.", "In RPBE the reactant lies above the free molecule at this structure, so barriers and rates from that state mean little there."], "doubts": ["Some of these results are doubtful; see the notes after them."], "notes_on_the_results": {"doubts": ["In rev-vdW-DF2 1 of 4 starts of AlI3* on the clean face didn't stay as they were. The lowest of those became AlI2* + I*, 0.07 eV below the given state, which may be short-lived.", "On PET-MAD 12 of 112 starts of AlI3* on the clean face broke up, so it may split as it lands. Its state is only the lowest that stayed whole.", "The layer itself may not last. In rev-vdW-DF2 a structure of it in which one of the slab's atoms left its site lay 0.73 eV lower, and was set aside."]}, "run_times": ["a search for a fragment's layers with the learned potential PET-MAD (172 atoms): 10,396 s on 16 vCPUs (AMD EPYC).", "anneals by molecular dynamics, and relaxations with a learned potential, and not DFT (132 atoms): 80 s on one shared H100.", "relaxations with a learned potential, and not DFT (132 atoms): 3 s on one shared H100.", "rev-vdW-DF2 relaxation of a slab in our DFT code, 5 runs (132 atoms): 74 to 283 s each on 16 vCPUs (AMD EPYC, Intel Xeon).", "rev-vdW-DF2 single point on a slab in our DFT code, with a search for lower electronic states, 3 runs (132 to 136 atoms): 18 to 342 s each on 16 vCPUs (AMD EPYC, Intel Xeon).", "a search for a fragment's poses with the learned potential PET-MAD (88 atoms): 531 s on 16 vCPUs (AMD EPYC).", "a search for a step's saddles with the learned potential PET-MAD, 2 runs (88 to 136 atoms): 859 to 2,649 s each on 16 vCPUs (AMD EPYC).", "a search for a fragment's poses among spectators with the learned potential PET-MAD (136 atoms): 937 s on 16 vCPUs (AMD EPYC).", "rev-vdW-DF2 search for a saddle and its ends in our DFT code, with the learned potential PET-MAD choosing the steps (136 atoms): 757 s on 16 vCPUs (AMD EPYC).", "r²SCAN+rVV10 single point on a slab in our DFT code, with a search for lower electronic states, 2 runs (132 to 136 atoms): 167 to 202 s each on 16 vCPUs (AMD EPYC).", "optB88-vdW single point on a slab in our DFT code, with a search for lower electronic states, 2 runs (132 to 136 atoms): 51 to 104 s each on 16 vCPUs (AMD EPYC, Intel Xeon).", "RPBE single point on a slab in our DFT code, with a search for lower electronic states, 2 runs (132 to 136 atoms): 49 to 132 s each on 16 vCPUs (AMD EPYC, Intel Xeon).", "rev-vdW-DF2 force constants of an adsorbate by finite differences in our DFT code (136 atoms): 420 s on 16 vCPUs (Intel Xeon)."]}